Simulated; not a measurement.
{"formula": "RbKFe2Cl6", "space_group": "C2/c", "property": "magnetic ordering temperature, exchange couplings and magnons", "method": {"name": "r²SCAN+U+rVV10 (U = 2.5 eV on Fe) fit to collinear orders' energies, with a classical Monte Carlo", "program": "The DFT code and UppASD 6.0.2", "known_error": "On oxides and fluorides with a U it was mostly too low, and came within a quarter of the measured ordering temperature for 7 of 9 in our first test but only 1 of 11 in a second, where it gave 0.1 to 2 times the measured one, and it was far too high for a ferromagnetic iodide."}, "notes": ["These values belong to the calculated collinear order, which may well not be the real one, and another order would have others.", "The couplings are from the energies of collinear orders, with the relaxed crystal held. 22 runs were made, in cells of up to 40 atoms. The k-meshes have 9 to 18 points.", "The Curie–Weiss temperature is much rougher than an ordering temperature, and can have the wrong sign where couplings compete.", "A coupling's neighbours are the number of such pairs that an atom of its first site has, on average.", "With the same couplings, quantum spins S would have mean-field and Curie–Weiss temperatures (S + 1)/S times as large as these classical ones.", "With a U the couplings and magnons may still be too strong. Classical spins order too low, which can hide that in the temperature.", "The remaining notes are on the crystal's structure and ground state.", "In our tests on five chlorides and bromides, the gap in r²SCAN with a U was up to 1.5 eV too narrow.", "r²SCAN+U+rVV10 can choose the wrong magnetic order, or give one to a crystal that really has none."], "caution": "Some of these results are doubtful; see the notes after them.", "structure": {"cell": {"a": 14.119, "b": 11.843, "c": 7.225, "beta": 102.02}, "sites": [["Rb", "4e", 0, 0.1667, 0.25], ["K", "4e", 0, 0.5982, 0.25], ["Fe", "8f", 0.2207, 0.097, 0.737], ["Cl", "8f", 0.1168, 0.3996, 0.1512], ["Cl", "8f", 0.1503, 0.2619, 0.6248], ["Cl", "8f", 0.1494, 0.0382, 0.0007]], "relaxed_in": "r²SCAN+U+rVV10 (U = 2.5 eV on Fe)", "starting_structure": "a calculated one from the Alexandria database"}, "values": {"neel_temperature_K": 6.5, "mean_field_temperature_K": 26, "curie_weiss_temperature_K": -28, "model_keeps_the_order": null, "magnon_bandwidth_meV": null, "mean_spins_with_what_they_induce_μB": {"Fe": 4.0}, "chief_couplings": [{"pair": "Fe–Fe", "distance_Å": 4.28, "neighbours": 2, "spins": "opposed", "J_meV": -3.16}, {"pair": "Fe–Fe", "distance_Å": 5.17, "neighbours": 1, "spins": "opposed", "J_meV": -0.56}, {"pair": "Fe–Fe", "distance_Å": 5.19, "neighbours": 1, "spins": "opposed", "J_meV": -0.02}, {"pair": "Fe–Fe", "distance_Å": 5.98, "neighbours": 2, "spins": "parallel", "J_meV": -0.02}, {"pair": "Fe–Fe", "distance_Å": 7.22, "neighbours": 2, "spins": "parallel", "J_meV": -0.03}, {"pair": "Fe–Fe", "distance_Å": 7.85, "neighbours": 1, "spins": "parallel", "J_meV": -0.08}, {"pair": "Fe–Fe", "distance_Å": 8.09, "neighbours": 2, "spins": "opposed", "J_meV": -0.04}, {"pair": "Fe–Fe", "distance_Å": 8.33, "neighbours": 1, "spins": "opposed", "J_meV": -0.02}, {"pair": "Fe–Fe", "distance_Å": 8.37, "neighbours": 1, "spins": "parallel", "J_meV": -0.01}]}, "ground_state": {"method": "r²SCAN+U+rVV10", "program": "dft", "energy_above_hull_meV_per_atom": 88, "magnetic_order": "antiferromagnetic"}, "notes_on_the_results": {"notes": ["They are fitted to E = −Σ J e·e over pairs of unit vectors, so a positive J favours parallel spins. There are 12 couplings, out to 8.4 Å, which take in those of longer bonds. Of the couplings, 3 are too small to tell from none, and taken as none. The fit misses the energies by 0.01 meV per spin, where those energies span 7.0 meV per spin.", "All of one atom's couplings add up to: Fe +6.79 meV. In such a sum each counts as positive where it favours this order. In the model, parallel spins lie 7.0 meV per spin above this order, with the structure held.", "Cooled in UppASD, the model ends in another collinear order, 0.01 meV per spin below this order. That gain is 0.2% of the cooled state's energy. In that state the Fe–Fe pairs at 7.85 Å that are parallel in this order have a mean cosine of −0.99, and the Fe–Fe pairs at 8.09 Å that are opposed in this order have a mean cosine of +0.99. The gain is under twice what the fit misses its own energies by, so it doesn't show which state is really lower.", "In a classical Monte Carlo (UppASD) the cooled state orders at 6.5 K, against 26 K in mean field. That state isn't the collinear order that was calculated, but is nearly level with it and has no net moment either, so its temperatures are taken for the crystal's. In one direction its order has next to no stiffness, since its layers or chains are hardly coupled or since couplings cancel, and a lone layer or chain of such spins never quite orders. So the Monte Carlo's figure is only an estimate: the temperature at which the order spreads across the finite sample that was simulated, or across one of its layers. Whether and where the real crystal orders would depend on its anisotropy and on quantum fluctuations, which are left out.", "The remaining notes are on the crystal's structure and ground state.", "The crystal's relaxation moved far from the starting structure."]}, "run_times": {"this_property": ["r²SCAN+U+rVV10 single point, 22 runs (spin-polarised): from 14 s (20 atoms, 18 k-points) to 46 s (40 atoms, 12 k-points) on 16 vCPUs (Intel Xeon), summing to 9.6 min.", "UppASD, classical Heisenberg Monte Carlo temperature scan with the model's ground state and spin waves (4 spins and 26 couplings per cell, supercells of some thousands of spins): 61 s on 16 vCPUs (AMD EPYC).", "Together these used 2.8 vCPU-hours."]}}